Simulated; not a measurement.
{"formula": "Ba2HoInSe5", "space_group": "Cmc2_1", "property": "band gap", "method": {"name": "HSE06, without phonons or spin–orbit coupling", "program": "our DFT code", "known_error": "In our tests on six semiconductors with 4f electrons in the core, HSE06's gap was narrower than the measured one, mostly an edge of absorption, by 0.35 eV on average and by up to 0.6."}, "notes": ["Real 4f levels can lie within the gap, and absorb light below it.", "The gap with spin–orbit coupling isn't calculated, since our PAW files with 4f electrons in the core are only scalar-relativistic.", "Spin–orbit coupling, which is left out, may narrow this gap.", "The remaining notes are on the crystal's structure and ground state.", "Ho is calculated as trivalent, with its 4f electrons held in the core, so their moment and levels are left out. Its PAW file is pslibrary's, regenerated with an added f projector that was set by agreement with VASP."], "values": {"band_gap_eV": 2.05, "gap_type": "direct", "valence_top_at": "Γ", "conduction_bottom_at": "Γ", "least_direct_gap_eV": 2.05, "band_gap_with_spin_orbit_eV": null}, "structure": {"cell": {"a": 4.256, "b": 18.779, "c": 13.309}, "sites": [["Ba", "4a", 0, 0.1175, 0], ["Ba", "4a", 0, 0.1329, 0.3686], ["Ho", "4a", 0, 0.2109, 0.6643], ["In", "4a", 0, 0.448, 0.2446], ["Se", "4a", 0, 0.0506, 0.6308], ["Se", "4a", 0, 0.2911, 0.0255], ["Se", "4a", 0, 0.3125, 0.3121], ["Se", "4a", 0, 0.356, 0.6815], ["Se", "4a", 0, 0.495, 0.9161]], "relaxed_in": "r²SCAN+rVV10", "starting_structure": "a calculated one from the Open Quantum Materials Database"}, "ground_state": {"method": "r²SCAN+rVV10", "program": "our DFT code", "energy_above_hull_meV_per_atom": 0, "band_gap_eV": 1.6, "magnetic_order_without_4f_moments": "none"}, "run_times": {"this_property": ["Our DFT code, HSE06 single point with band energies (18 atoms, 20 k-points, bands at 2 k-points): 2.7 min on 32 vCPUs (AMD EPYC)."]}}